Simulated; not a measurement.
{"formula": "Ge3N4", "space_group": "P6_3/m", "property": "surface energy and band edges", "of": {"face": "(1 0 -1 0)", "terminations": ["Ge, with N at 1.00 Å beneath it as cut", "Ge, with N at 0.47 Å beneath it as cut"]}, "method": {"name": "r²SCAN on a slab, with HSE06 for the band edges that are marked so", "program": "dft", "known_error": "In our tests on ten faces, ionisation energies were on average 0.4 eV off in HSE06 and 0.8 in r²SCAN, and up to 1.1 and 1.7 too low (MgO), and seven faces' affinities 0.3 and 0.4 eV off on average, and up to 0.9 and 1.2; the surface energy is untested."}, "notes": ["The band edges are the crystal's own, and leave out the face's states in the gap, which either side may hold.", "The cut breaks 12.1 Ge–N (1.83 to 1.84 Å) bonds per nm², for the two new faces together.", "The slab's two sides differ, so its energy and stress are their means, and any pair of numbers is in the order of the terminations.", "The slab is bare and stoichiometric. A learned potential (PET-OMat) chose its cut and starting positions, from which r²SCAN relaxed it, with its middle held. A reconstruction may have been missed.", "The remaining notes are on the crystal's structure and ground state.", "The gap in r²SCAN is typically 20 to 30% too narrow, by our tests."], "caution": "Some of these results are doubtful; see the notes after them.", "structure": {"cell": {"a": 8.043, "c": 3.08}, "sites": [["Ge", "6h", 0.1713, 0.4063, 0.25], ["N", "2c", "1/3", "2/3", 0.25], ["N", "6h", 0.3306, 0.3028, 0.25]], "relaxed_in": "r²SCAN", "starting_structure": "a calculated one from the Materials Project", "slab": {"atoms": 84, "thickness_A": 20.9, "surface_cell": {"a": 6.16, "b": 8.04, "gamma": 90.0}}}, "values": {"mean_surface_energy_J_per_m2": 1.75, "ionisation_energy_eV": [6.05, 7.02], "electron_affinity_eV": [3.38, 4.35], "ionisation_energy_hse06_eV": [6.53, 7.69], "electron_affinity_hse06_eV": [2.83, 3.99], "filled_surface_states_above_valence_top_eV": 0.5, "empty_surface_states_below_conduction_bottom_eV": 2.05, "mean_tensile_surface_stress_averaged_over_directions_N_per_m": -0.2, "outer_atoms_move_out_from_slab_middle_A": [{"Ge": -0.39}, {"Ge": -1.13}]}, "ground_state": {"method": "r²SCAN", "program": "dft", "energy_above_hull_meV_per_atom": 0, "magnetic_order": "none"}, "notes_on_the_results": {"notes": ["Relaxing forms new N–N bonds of 1.53 Å, and doubles the face's cell.", "It moves Ge atoms by up to 1.2 Å, so the values are of a face that has rearranged, and may no longer end as it was cut.", "The slab has a gap of at most 0.2 eV, because its faces have states of their own or charge passes between them. Moments or a larger reconstruction could widen the gap and lower the energy.", "Those states suggest that broken Ge–N bonds are left dangling, and a face that rebonds can have a far lower energy and other band edges."]}, "run_times": {"this_property": ["The learned potential PET-OMat, first guess at the structure, which DFT may not use (14 atoms): 10 s on 4 vCPUs (AMD EPYC).", "The learned potential PET-OMat, screening and relaxations of candidate slabs, 3 runs (at most 128 atoms): from 59 s (1 face) to 10 min (12 faces) on 16 vCPUs, summing to 13 min.", "r²SCAN single point, 11 runs: from 15 s (42 atoms, 12 k-points, cell with vacuum) to 7.9 min (84 atoms, 63 k-points, cell with vacuum) on 16 vCPUs, summing to 19 min.", "r²SCAN single point, 5 runs: from 5 s (14 atoms, 72 k-points) to 28 s (28 atoms, 100 k-points) on 4 vCPUs (AMD EPYC), summing to 81 s.", "r²SCAN relaxation in a fixed cell, 6 runs (cell with vacuum): from 28 s (56 atoms, 4 k-points, 4 steps) to 8.3 min (56 atoms, 6 k-points, 12 steps) on 16 vCPUs, summing to 19 min.", "r²SCAN single point with band energies, 3 runs (cell with vacuum): from 41 s (84 atoms, 9 k-points, bands at 8 k-points) to 5.5 min (84 atoms, 20 k-points, bands at 16 k-points) on 16 vCPUs (AMD EPYC), summing to 7.8 min.", "r²SCAN single point with band energies, 2 runs (14 atoms, bands at 1 k-point): 4 s (63 k-points) and 6 s (72 k-points) on 4 vCPUs (AMD EPYC).", "HSE06 single point, 4 runs: from 25 s (14 atoms, 72 k-points) to 14 min (42 atoms, 12 k-points, cell with vacuum) on 16 vCPUs, summing to 30 min.", "Together these used 24 vCPU-hours.", "These runs were for 3 cuts of its faces together."]}}